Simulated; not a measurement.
{"formula": "ZnGa2Se3S", "space_group": "P1", "property": "large polarons", "method": {"name": "r²SCAN, by Fröhlich's model and Feynman's solution of it, from the band masses, the Born charges and the vibrations at Γ", "program": "dft", "known_error": "In our tests on six simple semiconductors and halides, the electrons' coupling lay within 20% of the value that follows from measurements in five (listed by Devreese, arXiv:cond-mat/0004497) and was half of it in CuCl (whose measured phonon we took from memory), and holes, edges of d or f bands and compounds of Pb, Bi or Po weren't tested."}, "notes": ["Spin–orbit coupling is left out. Where an edge is made of the levels of Se, other than s levels, it can change that carrier's mass severalfold, and the other values change with the mass.", "Masses are in electron masses, at the polar phonons' energy from each band edge, and α is the Fröhlich coupling. The model leaves out short-range forces, which can trap a carrier whatever its α.", "The remaining notes are on the crystal's structure and ground state.", "The gap in r²SCAN is typically 20 to 30% too narrow, by our tests."], "structure": {"cell": {"a": 5.497, "b": 5.516, "c": 6.636, "alpha": 114.56, "beta": 113.7, "gamma": 90.62}, "sites": [["Zn", "1a", 0, 0, 0], ["Ga", "1a", 0.5117, 0.5116, 0.0023], ["Ga", "1a", 0.7547, 0.2665, 0.51], ["Se", "1a", 0.1374, 0.1189, 0.7362], ["Se", "1a", 0.3802, 0.8766, 0.2702], ["Se", "1a", 0.8995, 0.4077, 0.2699], ["S", "1a", 0.6274, 0.6269, 0.7513]], "relaxed_in": "r²SCAN", "starting_structure": "a calculated one from the Open Quantum Materials Database"}, "values": {"electron_frohlich_coupling": 0.457, "electron_polaron_binding_meV": 15, "electron_polaron_mass_m_e": 0.2, "hole_frohlich_coupling": 0.984, "hole_polaron_binding_meV": 32, "hole_polaron_mass_m_e": 0.85, "mean_longitudinal_polar_phonon_meV": 32}, "ground_state": {"method": "r²SCAN", "program": "dft", "energy_above_hull_meV_per_atom": 4, "magnetic_order": "none"}, "notes_on_the_results": {"notes": ["ε∞ is 6.43 and ε₀ is 9.52, and 1/ε∞ − 1/ε₀, as a mean over directions, is 0.0504. The longitudinal polar modes that screen most lie between 17 and 44 meV.", "Electrons, at Γ: the conductivity mass is 0.19, and α uses ⟨√m⟩² = 0.19. Summed over the polar modes, α is 0.46, and with a mean phonon of 32 meV the length √(ħ/2mω) is 25.2 Å. The polaron is bound by 14.7 meV, and its mass is 0.20.", "Holes, at Γ: the conductivity mass is 0.70, and α uses ⟨√m⟩² = 0.86, over 2 bands. Summed over the polar modes, α is 0.98, and with a mean phonon of 32 meV the length √(ħ/2mω) is 11.8 Å. The polaron is bound by 31.8 meV, and its mass is 0.85. With the band's anisotropy, the coupling is taken to add to the polaron's mass as α = 1.09 would in a round band. By direction and band, the masses run from about 0.15 to 6.0 or more, so one mass stands for them only roughly."]}, "run_times": {"this_property": ["r²SCAN DFPT Γ-point phonons, permittivity and Born charges with their ground state (7 atoms, 100 k-points, further k-points of its own for the field's response): 63 s on 16 vCPUs (AMD EPYC).", "r²SCAN single point with band energies (7 atoms, 64 k-points, bands at 189 k-points): 12 s on 16 vCPUs (AMD EPYC).", "Together these used 20 vCPU-minutes."]}}